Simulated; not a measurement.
{"formula": "BiGaAl2S6", "space_group": "C2/c", "property": "relaxed structure and formation energy", "method": {"name": "r²SCAN+rVV10", "program": "dft", "known_error": "On layered crystals in our tests, it missed measured formation enthalpies by 0.08 eV per atom and volumes by 1.9% on average. Its competing phases and elements may have used any of our builds. Put on one zero, their energies agreed within 0.13 meV per atom in nine of ten, but about one magnetic run in fifty ended in another state."}, "notes": ["A learned potential took the relaxation's first steps, and DFT finished it. No distortion of lower symmetry was looked for, except any that an order of spins or orbitals brings, so the crystal may be unstable against one.", "The values with spin–orbit coupling rest on a further run, with no atom moved. All the others leave it out. In our tests on four compounds of Pb, formation energies lay 0.12 eV per atom below measured enthalpies on average without the coupling, and 0.03 below with it.", "The hull is built from a list of measured and predicted phases of these elements, in the same method. Most of those were relaxed by a learned potential and then loosely by DFT, which in a few left the potential's cell as it was.", "Without spin–orbit coupling, which lowers free atoms of Tl, Pb, Bi and Po, the cohesive energy is too high.", "A label such as S1 counts that element's sites, in the structure's order.", "Our list of phases has no other structure of this formula, so none was compared.", "Without spin–orbit coupling, the gap in r²SCAN+rVV10 of a compound of Pb, Bi or Po can be far wider than the real one, as it is in PbTe and Bi₂Te₃.", "With spin–orbit coupling a gap in r²SCAN+rVV10 is usually too narrow, so it needn't be nearer the real one than the gap without."], "values": {"formation_energy_eV_per_atom": -0.867, "energy_above_hull_meV_per_atom": 82, "cohesive_energy_eV_per_atom": 4.02, "band_gap_eV": 2.43, "gap_is_direct": false, "least_direct_gap_eV": 2.55, "density_g_per_cm3": 3.57, "volume_Å3_per_atom": 24.39, "magnetic_order": "none", "formation_energy_with_spin_orbit_eV_per_atom": -0.835, "band_gap_with_spin_orbit_eV": 1.9, "least_direct_gap_with_spin_orbit_eV": 1.93, "dimensions_of_bonding": 2, "is_polar": false, "nearest_neighbours_Å": {"Al–S": 2.19, "Ga–S": 2.27, "Bi–S": 2.68}, "neighbours": {"Bi": "6 S (2 at 2.68, 2 at 2.79 and 2 at 3.11 Å)", "Ga": "4 S (2 at 2.27 and 2 at 2.31 Å) [GaS₄, with angles of 97, 103, 111 and 136°]", "Al": "4 S at 2.19 to 2.33 Å [AlS₄, with angles of 98 to 126°]", "S1": "3 Al (1 at 2.28, 1 at 2.31 and 1 at 2.33 Å)", "S2": "1 Al at 2.19 Å, 1 Ga at 2.27 Å (Al–S–Ga 113°) and 1 Bi at 3.11 Å", "S3": "1 Ga at 2.31 Å and 2 Bi at 2.68 and 2.79 Å"}, "shortest_distances_of_other_pairs_Å": {"Al–Al": 2.99, "Bi–Ga": 3.42, "Ga–Al": 3.73}, "lowest_mixture_of_other_formulas": [{"formula": "GaAlS3", "space_group": "Pnma", "share_of_atoms": 0.5, "formation_energy_eV_per_atom": -1.041, "structure_is_by_analogy": true}, {"formula": "Al2S3", "space_group": "I4_1/amd", "share_of_atoms": 0.25, "formation_energy_eV_per_atom": -1.26, "structure_is_from": "the Materials Project"}, {"formula": "Bi2S3", "space_group": "Pnma", "share_of_atoms": 0.25, "formation_energy_eV_per_atom": -0.454, "structure_is_from": "the Materials Project"}], "energy_above_that_mixture_meV_per_atom": 82}, "structure": {"cell": {"a": 12.534, "b": 12.477, "c": 6.73, "beta": 112.03}, "sites": [["Bi", "4e", 0, 0.0899, 0.25], ["Ga", "4e", 0, 0.8161, 0.25], ["Al", "8f", 0.0802, 0.4148, 0.1289], ["S", "8f", 0.1195, 0.43, 0.4915], ["S", "8f", 0.1253, 0.2528, 0.0636], ["S", "8f", 0.1287, 0.0685, 0.688]], "relaxed_in": "r²SCAN+rVV10", "before_relaxation": {"source": "a calculated one from the Alexandria database", "space_group": "C2/c", "cell": {"a": 13.779, "b": 12.726, "c": 6.765, "beta": 110.06}, "sites": [["Bi", "4e", 0, 0.0849, 0.25], ["Ga", "4e", 0, 0.8162, 0.25], ["Al", "8f", 0.0664, 0.4136, 0.115], ["S", "8f", 0.1113, 0.4356, 0.4787], ["S", "8f", 0.1135, 0.2557, 0.0538], ["S", "8f", 0.1172, 0.0692, 0.6828]]}}, "notes_on_the_results": {"notes": ["Through its 6 S, Bi shares edges with 2 Bi and 3 Ga, and corners with 2 Al. Through its 4 S, Ga shares edges with 3 Bi, and corners with 2 Al. Through its 4 S, Al shares edges with 2 Al, and corners with 1 Bi, 1 Ga and 2 Al (Al–S–Al 120°).", "The strongest bonds, judged by their lengths, form layers, and the shortest contact between those is Al–S at 3.39 Å.", "The formation energy is relative to rhombohedral Bi, α-Ga, fcc Al and orthorhombic S₈.", "No moments survive from a start with parallel spins.", "The band gap is indirect, from the zone-boundary point k = (0, 1, 0) to Γ. The least direct gap lies at Γ. Here k is in the reciprocal axes of the conventional cell."]}, "run_times": {"relaxation_and_ground_state": ["The learned potential PET-MAD, first guess at the structure, which DFT may not use (20 atoms): 18 s on 4 vCPUs (AMD EPYC).", "r²SCAN+rVV10 single point (20 atoms, 24 k-points, spin-polarised): 14 s on 16 vCPUs (AMD EPYC).", "r²SCAN+rVV10 single point (20 atoms, 12 k-points): 7 s on 4 vCPUs (AMD EPYC).", "r²SCAN+rVV10 relaxation, 2 runs (20 atoms): 13 s (90 k-points, 2 steps) and 20 s (24 k-points, 9 steps) on 16 vCPUs (AMD EPYC).", "r²SCAN+rVV10 single point with band energies, 2 runs (20 atoms, 24 k-points): 10 s (bands at 10 k-points) and 11 s (bands at 68 k-points) on 16 vCPUs (AMD EPYC).", "r²SCAN+rVV10+SOC single point with band energies, 2 runs (20 atoms, 12 k-points): 22 s (bands at 12 k-points) and 25 s (with a search for the band edges over many further k-points) on 16 vCPUs (AMD EPYC).", "Together these used 32 vCPU-minutes."]}}